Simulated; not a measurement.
{"formula": "VSF3", "space_group": "P2_1/c", "property": "electric field gradients and quadrupole couplings", "method": {"name": "r²SCAN+U (U = 1 eV on V)", "program": "dft", "known_error": "In our tests on 74 crystals, none a known magnet or with a U, 83 quadrupole couplings lay typically 10% from the measured ones, but small ones can be far off, and in four salts with nearly degenerate d orbitals Fe's Mössbauer splittings were mostly 1.6 to 3 times too large."}, "notes": ["The gradients are for atoms at rest. Vzz is the tensor's principal value of largest size. A coupling is the size of eQVzz/h, for the isotope's tabulated quadrupole moment Q (Stone, IAEA, INDC(NDS)-0833, 2021). A site's number counts its element's sites in the structure's order.", "The gradients are those of the magnetic state, whose order, uneven filling of the orbitals or slight distortion can give a site a gradient or an asymmetry that the structure's symmetry forbids. Where it makes a site's atoms differ, the largest is given. An NQR line leaves out the hyperfine field of that order, which would split it.", "The remaining notes are on the crystal's structure and ground state.", "In our tests on five chlorides and bromides, the gap in r²SCAN with a U was up to 1.5 eV too narrow. We have tested no fluoride, whose gap may be several eV too narrow.", "r²SCAN+U can choose the wrong magnetic order, or give one to a crystal that really has none."], "caution": "Some of these results are doubtful; see the notes after them.", "structure": {"cell": {"a": 6.024, "b": 5.173, "c": 9.86, "beta": 105.87}, "sites": [["V", "4e", 0.1365, 0.1208, 0.393], ["S", "4e", 0.4147, 0.077, 0.0576], ["F", "4e", 0.0645, 0.1033, 0.7629], ["F", "4e", 0.1306, 0.6713, 0.0269], ["F", "4e", 0.3846, -0.0065, 0.3477]], "relaxed_in": "r²SCAN+U (U = 1 eV on V)", "starting_structure": "a calculated one from the Open Quantum Materials Database"}, "values": {"sites": {"V": {"Vzz_1e21_V_per_m2": -6.33, "asymmetry": 0.87, "Vzz_axis": "at 88° to its shortest bond (to F)", "isotope": "51V", "quadrupole_coupling_size_MHz": 7.96, "highest_NQR_line_MHz": 1.57}, "S": {"Vzz_1e21_V_per_m2": -25.4, "asymmetry": 0.3, "isotope": "33S", "quadrupole_coupling_size_MHz": 42.6, "highest_NQR_line_MHz": 21.6}, "F1": {"Vzz_1e21_V_per_m2": 10.6, "asymmetry": 0.4}, "F2": {"Vzz_1e21_V_per_m2": -7.02, "asymmetry": 0.95}, "F3": {"Vzz_1e21_V_per_m2": -8.14, "asymmetry": 0.55}}}, "ground_state": {"method": "r²SCAN+U", "program": "dft", "energy_above_hull_meV_per_atom": 275, "magnetic_order": "antiferromagnetic"}, "notes_on_the_results": {"notes": ["By Löwdin's projections, V's d orbitals hold 3.14 electrons, and dxy + dx²−y² − (dxz + dyz)/2 − dz² is −0.75, with z along the axis of Vzz. These counts move charge from anions to cations, so they compare only between sites with like neighbours, and to about 0.03 electron. A positive imbalance makes Vzz more positive, but uneven p orbitals, which aren't counted, often outweigh it.", "Where the asymmetry is near 1, Vzz's sign and axis say little.", "The remaining notes are on the crystal's structure and ground state.", "The crystal's relaxation moved far from the starting structure.", "The electrons with a U may settle in several states, and this is the lowest that a search found in this cell."]}, "run_times": {"this_property": ["r²SCAN+U single point with electric field gradients (20 atoms, 120 k-points, spin-polarised): 60 s on 16 vCPUs (AMD EPYC).", "r²SCAN+U single point (20 atoms, 120 k-points, spin-polarised): 60 s on 16 vCPUs (AMD EPYC).", "Together these used 32 vCPU-minutes."]}}